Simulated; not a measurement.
{"formula": "Ba3PdAu", "space_group": "Amm2", "property": "relaxed structure and formation energy", "method": {"name": "r²SCAN", "program": "dft", "known_error": "On alloys and other crystals with few anions or none in our tests, it missed measured formation enthalpies by 0.05 eV per atom and volumes by 1.5% on average. Its competing phases and elements may have used any of our builds. Put on one zero, their energies agreed within 0.13 meV per atom in nine of ten, but about one magnetic run in fifty ended in another state."}, "notes": ["A learned potential took the relaxation's first steps, and DFT finished it. No distortion of lower symmetry was looked for, except any that an order of spins or orbitals brings, so the crystal may be unstable against one.", "The values with spin–orbit coupling rest on a further run, with no atom moved. All the others leave it out.", "The hull is built from a list of measured and predicted phases of these elements, in the same method. Most of those were relaxed by a learned potential and then loosely by DFT, which in a few left the potential's cell as it was.", "In our tests the cohesive energies of 22 transition metals missed by 0.4 eV per atom on average, and a compound carries its elements' errors in proportion.", "The states at the Fermi level are averaged over about 0.1 eV.", "A label such as Ba1 counts that element's sites, in the structure's order.", "The formation energy is relative to bcc Ba, fcc Pd (ferromagnetic in r²SCAN, unlike the real metal; the moments lower that metal by about 10 meV per Pd atom) and fcc Au.", "Our list of phases has no other structure of this formula, so none was compared."], "values": {"formation_energy_eV_per_atom": -0.521, "energy_above_hull_meV_per_atom": 65, "cohesive_energy_eV_per_atom": 3.25, "band_gap_eV": 0.0, "states_at_fermi_level_per_eV_per_atom": 0.72, "unenhanced_sommerfeld_coefficient_mJ_per_K2_per_mol_of_atoms": 1.7, "density_g_per_cm3": 5.96, "volume_Å3_per_atom": 39.86, "magnetic_order": "none", "formation_energy_with_spin_orbit_eV_per_atom": -0.514, "band_gap_with_spin_orbit_eV": 0.0, "states_at_fermi_level_with_spin_orbit_per_eV_per_atom": 0.67, "dimensions_of_bonding": 3, "is_polar": true, "nearest_neighbours_Å": {"Ba–Pd": 3.09, "Ba–Au": 3.29}, "neighbours": {"Ba1": "2 Pd at 3.12 Å (91° apart), 3 Au (1 at 3.43 and 2 at 3.58 Å) and 2 Ba at 3.86 and 4.00 Å", "Ba2": "2 Pd at 3.09 Å (92° apart), 2 Au at 3.55 Å and 2 Ba at 3.91 and 4.00 Å", "Ba3": "2 Pd at 3.28 and 3.30 Å and 2 Au at 3.29 Å", "Pd": "6 Ba at 3.09 to 3.30 Å [octahedron, angles 84 to 95°]", "Au1": "6 Ba (4 at 3.29 and 2 at 3.43 Å) [trigonal prism]", "Au2": "8 Ba (4 at 3.55 and 4 at 3.58 Å) [cube]"}, "lowest_mixture_of_other_formulas": [{"formula": "Ba2Pd", "space_group": "R3m", "share_of_atoms": 0.6, "formation_energy_eV_per_atom": -0.452, "structure_is_from": "OQMD"}, {"formula": "BaAu", "space_group": "Pnma", "share_of_atoms": 0.4, "formation_energy_eV_per_atom": -0.789, "structure_is_from": "the Materials Project"}], "energy_above_that_mixture_meV_per_atom": 65}, "structure": {"cell": {"a": 4.439, "b": 15.736, "c": 11.413}, "sites": [["Ba", "4d", 0, 0.1226, 0], ["Ba", "4d", 0, 0.1244, 0.3503], ["Ba", "4e", 0.5, 0.1457, 0.6804], ["Pd", "4e", 0.5, 0.2486, 0.4282], ["Au", "2a", 0, 0, 0.751], ["Au", "2b", 0.5, 0, 0.1784]], "relaxed_in": "r²SCAN", "before_relaxation": {"source": "a calculated one from the Alexandria database", "space_group": "Amm2", "cell": {"a": 4.488, "b": 15.955, "c": 11.518}, "sites": [["Ba", "4d", 0, 0.1227, 0], ["Ba", "4d", 0, 0.1246, 0.3518], ["Ba", "4e", 0.5, 0.1489, 0.6817], ["Pd", "4e", 0.5, 0.2486, 0.4297], ["Au", "2a", 0, 0, 0.752], ["Au", "2b", 0.5, 0, 0.1791]]}}, "notes_on_the_results": {"notes": ["No lower state came from starting with parallel spins. The first, coarse run had moments, which died in the relaxation."]}, "run_times": {"relaxation_and_ground_state": ["The learned potential PET-MAD, first guess at the structure, which DFT may not use (10 atoms): 13 s on 4 vCPUs (AMD EPYC).", "r²SCAN single point, 4 runs (10 atoms): from 32 s (72 k-points, light settings) to 1.7 min (72 k-points, spin-polarised, light settings) on 4 vCPUs (Intel Xeon), summing to 4.7 min.", "r²SCAN relaxation, 3 runs (10 atoms): from 33 s (275 k-points, 4 steps) to 2.0 min (120 k-points, spin-polarised, 5 steps) on 16 vCPUs (Intel Xeon), summing to 4.2 min.", "r²SCAN single point with band energies (10 atoms, 120 k-points, bands at 118 k-points): 29 s on 16 vCPUs (Intel Xeon).", "r²SCAN single point with density of states (10 atoms, 63 k-points, 504-point k-mesh for the density of states): 43 s on 16 vCPUs (Intel Xeon).", "r²SCAN+SOC single point with density of states (10 atoms, 63 k-points, 504-point k-mesh for the density of states): 1.9 min on 16 vCPUs (Intel Xeon).", "Together these used 2.3 vCPU-hours."]}}